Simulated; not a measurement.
{"formula": "Ag8Au2Sn", "space_group": "C2/m", "property": "electric field gradients and quadrupole couplings", "method": {"name": "r²SCAN", "program": "dft", "known_error": "These runs use's own PAW data, which differ from the ground state's."}, "notes": ["The gradients are for atoms at rest. Vzz is the tensor's principal value of largest size. A coupling is the size of eQVzz/h, for the isotope's tabulated quadrupole moment Q (Stone, IAEA, INDC(NDS)-0833, 2021). A site's number counts its element's sites in the structure's order.", "Spin–orbit coupling is left out, which can move the gradients at and beside Au and Sn. In our tests it moved some heavy elements' by next to nothing, and Bi's in Bi₂Se₃ by over half."], "caution": "Some of these results are doubtful; see the notes after them.", "values": {"sites": {"Ag1": {"Vzz_1e21_V_per_m2": 2.0, "asymmetry": 0.03}, "Ag2": {"Vzz_1e21_V_per_m2": 1.46, "asymmetry": 0.18}, "Ag3": {"Vzz_1e21_V_per_m2": -0.6, "asymmetry": 0.75}, "Ag4": {"Vzz_1e21_V_per_m2": -1.44, "asymmetry": 0.42}, "Au": {"Vzz_1e21_V_per_m2": 3.4, "asymmetry": 0.02, "Vzz_axis": "at 43° to its shortest bond (to Ag)", "isotope": "197Au", "quadrupole_coupling_size_MHz": 44.9, "highest_NQR_line_MHz": 22.5}, "Sn": {"Vzz_1e21_V_per_m2": -3.54, "asymmetry": 0.28}}}, "structure": {"cell": {"a": 14.898, "b": 4.17, "c": 6.572, "beta": 105.68}, "sites": [["Ag", "4i", 0.0921, 0, 0.4583], ["Ag", "4i", 0.1833, 0, 0.9105], ["Ag", "4i", 0.3602, 0, 0.8127], ["Ag", "4i", 0.4533, 0, 0.277], ["Au", "4i", 0.2739, 0, 0.3632], ["Sn", "2a", 0, 0, 0]], "relaxed_in": "r²SCAN", "starting_structure": "a calculated one from the Alexandria database"}, "ground_state": {"method": "r²SCAN", "program": "dft", "energy_above_hull_meV_per_atom": 28, "magnetic_order": "none"}, "notes_on_the_results": {"notes": ["At Au, a coarser mesh of k-points changes the gradient by 17%.", "By Löwdin's projections in the DFT code, Au's d orbitals hold 9.80 electrons, and dxy + dx²−y² − (dxz + dyz)/2 − dz² is 0.00, with z along the axis of Vzz. These counts move charge from anions to cations, so they compare only between sites with like neighbours, and to about 0.03 electron. A positive imbalance makes Vzz more positive, but uneven p orbitals, which aren't counted, often outweigh it.", "The gradient at Au is less sure than the known error says. Those of linear gold(I) were 11 to 38% too small, and those of square-planar gold(III) up to 1.9 mm/s off, most of all where the measured one is near zero.", "At Ag1, Ag2, Ag3, Ag4 and Sn, a coarser mesh of k-points may change the gradient by up to a quarter, or by 0.04 × 10²¹ V/m² where it is small."]}, "run_times": {"this_property": ["r²SCAN single point with electric field gradients (11 atoms, 1,024 k-points): 72 s on 16 vCPUs (Intel Xeon).", "r²SCAN single point with electric field gradients on a coarser k-mesh as a check (11 atoms, 450 k-points): 1.9 min on 4 vCPUs (Intel Xeon).", "r²SCAN single point (11 atoms, 450 k-points): 21 s on 16 vCPUs (AMD EPYC).", "Together these used 32 vCPU-minutes."]}}